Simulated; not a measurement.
{"fragment": "SiF2", "formula": "SiF2", "face": "tetragonal MoSi₂(110)", "about": "Part of a network of reactions for the thermal atomic layer deposition of MoSi2 on itself. The slab was cut from the crystal at rev-vdW-DF2's lattice (a = 3.215, c = 7.867 Å), and is 6.8 Å thick, with its lowest 50% of atoms held and Mo and Si outermost. In rev-vdW-DF2 its surface energy is 8% above that of the lowest face that was tried, (112), at chemical potentials midway between those of the film's equilibria with its two neighbouring solids. In rev-vdW-DF2's tests of this slab with Cl, CO and an adatom, a finer k-mesh than the energies' moved an energy of adsorption by up to 0.005 eV (0.2%), a wider cell (where the site was the same) by 0.007 eV (0.3%), and more held layers by 0.04 eV (2.1%), where the percentages are of those energies' mean size. The film is taken to be this form of the crystal, though it may grow in another, or be amorphous.", "method": "Plane-wave PAW DFT. rev-vdW-DF2 made the structures and vibrations, from starts that learned potentials proposed, and r²SCAN+rVV10, optB88-vdW and RPBE are single points on those structures. optB88-vdW is close kin to rev-vdW-DF2, so their agreement shows little, and RPBE has no dispersion, so it binds large fragments too weakly. A star marks what is adsorbed. Each fragment is alone in its cell on a clean face, where a film that grows is crowded and rough. Energies are electronic, with no zero-point energy unless they say so. The slab is Mo28Si56, with its lowest 42 atoms held, in a cell of 1.25 nm² by 22.5 Å, with a dipole correction. Its k-mesh is 2×2 shifted for structures and 3×3 for energies, which are extrapolated from a Gaussian smearing of 0.2 eV. Each energy had a search for lower electronic states. rev-vdW-DF2's also tested for a magnet, and the other methods have spin only where it found one. Free molecules and solids were relaxed in rev-vdW-DF2 too, in cells and meshes of their own, and each method has one cutoff for them and the slab. Atoms count as bonded within 1.22 times the sum of their covalent radii plus 0.1 Å, and hollows of different stacking aren't told apart. Wavenumbers are with the slab held still, so by the reduced mass the stretch of a bond to one of its atoms is too low, by up to about half where that atom is much the lighter.", "search": "The learned potential PET-MAD relaxed 112 starts, which were made by docking it at random sites. It then tried 64 changes to the lowest. Another learned potential relaxed 144 more starts. DFT relaxed 5 of the proposed structures.", "known_errors": ["Against 9 binding energies of H, O and small molecules on Ru, Rh and Ir, derived from measurements, the mean absolute error was 0.33 eV (29% of the mean size) in rev-vdW-DF2, 0.49 (43%) in r²SCAN+rVV10, 0.33 (29%) in optB88-vdW and 0.29 (25%) in RPBE. In rev-vdW-DF2, all of them were too strong. RPBE's error is mostly that of NH₃ and two alkanes, which it binds too weakly or not at all. In rev-vdW-DF2, 7 differences between them of over 0.2 eV (0.61 on average) were 25% off, and 100% had the right sign. So rev-vdW-DF2 missed our pass mark (0.2 eV and 25%, with differences under 50% off and 85% right in sign). Trends between faces are barely tested. No measured case had a halogen, a precursor or a large ligand, or was on Mo or a compound.", "A random 75 early fragments were searched again, about three times as hard and from another seed. In rev-vdW-DF2 that found a state over 0.1 eV lower (3% of a mean formation energy) in 6 of them, by at most 0.8 eV. The larger ones among them had had about 50 to 65 starts on PET-MAD, where later ones have 112."], "first_starts_that_became_something_else_on_PET-MAD": {"SiF* + F*": 4}, "adsorption_energy_eV": {"reaction": "SiF2(g) → SiF2*", "rev-vdW-DF2": -2.12, "r²SCAN+rVV10": -2.43, "optB88-vdW": -2.08, "RPBE": -1.68, "range": "0.75 eV, 36% of their mean size (0.35 eV without RPBE)", "signs": "agree"}, "formation_energy_eV": {"reaction": "2 HF(g) + SiH4(g) → SiF2* + 3 H2(g)", "rev-vdW-DF2": -3.21, "r²SCAN+rVV10": -3.29, "optB88-vdW": -3.27, "RPBE": -2.56, "range": "0.73 eV, 24% of their mean size (0.08 eV without RPBE)", "signs": "agree"}, "desorption": {"about": "Whole, by detailed balance with an ideal gas, assuming that every collision sticks with no barrier, on 15 sites a nm². It may react sooner. The adsorbate's atoms vibrate harmonically on a rigid slab, with imaginary modes and those under 50 cm⁻¹ raised to that, which understates the entropy of what is loosely bound.", "°C": [200, 300, 400], "rev-vdW-DF2_zero_point_change_on_adsorbing_eV": 0.05, "free_energy_of_adsorption_at_10_Pa_eV": {"rev-vdW-DF2": [-0.88, -0.63, -0.4], "r²SCAN+rVV10": [-1.19, -0.95, -0.71], "optB88-vdW": [-0.84, -0.59, -0.36], "RPBE": [-0.44, -0.19, 0.05]}, "log10_rate_constant_per_s": {"rev-vdW-DF2": [-5.3, -1.6, 1.0], "r²SCAN+rVV10": [-8.7, -4.4, -1.4], "optB88-vdW": [-4.9, -1.3, 1.3], "RPBE": [-0.6, 2.3, 4.3], "range": [8.1, 6.7, 5.7], "range_without_RPBE": [3.8, 3.1, 2.7]}}, "in_rev-vdW-DF2": {"bonded": "Si to 1 Mo", "bonds_to_the_slab_Å": {"Si2–Mo(s)": [2.37]}, "own_bonds_Å": {"F1–Si2": 1.61, "Si2–F3": 1.61}, "bader_charge_e": -0.1, "bader_charges_e": {"F1": -0.86, "Si2": 1.61, "F3": -0.86}, "work_function_eV": {"clean": 4.45, "with_it": 4.8}, "d_band_centre_of_the_bonded_atoms_when_clean_eV": -0.11, "largest_move_of_a_slab_atom_Å": 0.04, "wavenumbers_cm-1": "25 26 48 175 200 249 372 819 833", "structure_Å": "F1 0.00 0.00 3.23; Si2 1.27 0.05 2.24; F3 2.43 -0.45 3.23; Mo(s) 1.35 0.53 -0.08"}, "run_times": ["a search for a fragment's poses with the learned potential PET-MAD (87 atoms): 752 s on 16 vCPUs (Intel Xeon).", "relaxations with a learned potential, and not DFT (87 atoms): 19 s on one shared H100.", "rev-vdW-DF2 relaxation of a slab, 6 runs (84 to 87 atoms): 23 to 253 s each on 16 vCPUs (AMD EPYC, Intel Xeon).", "rev-vdW-DF2 single point on a slab, with a search for lower electronic states, 3 runs (84 to 87 atoms): 35 to 566 s each on 16 vCPUs (AMD EPYC, Intel Xeon).", "r²SCAN+rVV10 single point on a slab, with a search for lower electronic states, 2 runs (84 to 87 atoms): 108 to 251 s each on 16 vCPUs (AMD EPYC, Intel Xeon).", "optB88-vdW single point on a slab, with a search for lower electronic states, 2 runs (84 to 87 atoms): 63 to 98 s each on 16 vCPUs (Intel Xeon).", "RPBE single point on a slab, with a search for lower electronic states, 2 runs (84 to 87 atoms): 42 to 101 s each on 16 vCPUs (Intel Xeon).", "rev-vdW-DF2 force constants of an adsorbate by finite differences in the DFT code (87 atoms): 220 s on 16 vCPUs (AMD EPYC)."]}